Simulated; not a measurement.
{"formula": "ScHfNi", "space_group": "Pnma", "property": "relaxed structure and formation energy", "method": {"name": "r²SCAN", "program": "dft", "known_error": "On alloys and other crystals with few anions or none in our tests, it missed measured formation enthalpies by 0.05 eV per atom and volumes by 1.5% on average. Its competing phases and elements may have used any of our builds. Put on one zero, their energies agreed within 0.13 meV per atom in nine of ten, but about one magnetic run in fifty ended in another state."}, "notes": ["A learned potential took the relaxation's first steps, and DFT finished it. No distortion of lower symmetry was looked for, except any that an order of spins or orbitals brings, so the crystal may be unstable against one.", "The values with spin–orbit coupling rest on a further run, with no atom moved. All the others leave it out.", "The hull is built from a list of measured and predicted phases of these elements, in the same method. Most of those were relaxed by a learned potential and then loosely by DFT, which in a few left the potential's cell as it was.", "In our tests the cohesive energies of 22 transition metals missed by 0.4 eV per atom on average, and a compound carries its elements' errors in proportion.", "The states at the Fermi level are averaged over about 0.1 eV.", "The formation energy is relative to hcp Sc (ferromagnetic in r²SCAN, unlike the real metal; the moments lower that metal by about 40 meV per Sc atom), hcp Hf and ferromagnetic fcc Ni.", "Our list of phases has no other structure of this formula, so none was compared."], "values": {"formation_energy_eV_per_atom": -0.369, "energy_above_hull_meV_per_atom": 0, "cohesive_energy_eV_per_atom": 5.38, "band_gap_eV": 0.0, "states_at_fermi_level_per_eV_per_atom": 0.58, "unenhanced_sommerfeld_coefficient_mJ_per_K2_per_mol_of_atoms": 1.37, "density_g_per_cm3": 8.45, "volume_Å3_per_atom": 18.47, "magnetic_order": "none", "formation_energy_with_spin_orbit_eV_per_atom": -0.374, "band_gap_with_spin_orbit_eV": 0.0, "states_at_fermi_level_with_spin_orbit_per_eV_per_atom": 0.6, "dimensions_of_bonding": 3, "is_polar": false, "nearest_neighbours_Å": {"Hf–Ni": 2.49, "Sc–Ni": 2.55}, "neighbours": {"Sc": "5 Ni (1 at 2.55, 2 at 2.95 and 2 at 3.22 Å), 6 Hf at 3.09 to 3.25 Å and 4 Sc (2 at 3.41 and 2 at 3.52 Å)", "Hf": "4 Ni (1 at 2.49, 1 at 2.61 and 2 at 2.68 Å), 6 Sc at 3.09 to 3.25 Å and 2 Hf at 3.21 Å", "Ni": "4 Hf (1 at 2.49, 1 at 2.61 and 2 at 2.68 Å) and 5 Sc (1 at 2.55, 2 at 2.95 and 2 at 3.22 Å)"}, "lowest_mixture_of_other_formulas": [{"formula": "ScHf3Ni2", "space_group": "Pmc2_1", "share_of_atoms": 0.5, "formation_energy_eV_per_atom": -0.346, "structure_is_from": "Alexandria"}, {"formula": "Sc3HfNi2", "space_group": "Fd-3m", "share_of_atoms": 0.5, "formation_energy_eV_per_atom": -0.345, "structure_is_by_analogy": true}], "energy_above_that_mixture_meV_per_atom": -24}, "structure": {"cell": {"a": 6.428, "b": 4.498, "c": 7.668}, "sites": [["Sc", "4c", 0.0187, 0.25, 0.1758], ["Hf", "4c", 0.1461, 0.25, 0.5855], ["Ni", "4c", 0.2591, 0.25, 0.9118]], "relaxed_in": "r²SCAN", "before_relaxation": {"source": "a guess, made by putting other elements into another crystal's structure, and relaxing or resizing it with learned potentials", "space_group": "Pnma", "cell": {"a": 6.469, "b": 4.438, "c": 7.668}, "sites": [["Sc", "4c", 0.0189, 0.25, 0.1757], ["Hf", "4c", 0.1482, 0.25, 0.5825], ["Ni", "4c", 0.2646, 0.25, 0.9093]]}}, "notes_on_the_results": {"notes": ["The relaxed crystal is itself among the listed phases, one built by analogy with a form of ScNiSn.", "No lower state came from starting with parallel or opposed spins."]}, "run_times": {"relaxation_and_ground_state": ["The learned potential PET-OMat, first guess at the structure, which DFT may not use (12 atoms): 28 s on 4 vCPUs (AMD EPYC).", "r²SCAN single point, 8 runs (12 atoms): from 18 s (144 k-points, light settings) to 45 s (144 k-points, spin-polarised, light settings) on 4 vCPUs (AMD EPYC), summing to 4.2 min.", "r²SCAN single point, 3 runs (spin-polarised, light settings): from 12 s (12 atoms, 144 k-points) to 30 s (24 atoms, 72 k-points) on 16 vCPUs (AMD EPYC), summing to 65 s.", "r²SCAN relaxation (12 atoms, 168 k-points, 6 steps): 15 s on 16 vCPUs (AMD EPYC).", "r²SCAN single point with band energies (12 atoms, 200 k-points, bands at 198 k-points): 21 s on 16 vCPUs (AMD EPYC).", "r²SCAN single point with density of states (12 atoms, 108 k-points, 864-point k-mesh for the density of states): 13 s on 16 vCPUs (AMD EPYC).", "r²SCAN+SOC single point with density of states (12 atoms, 108 k-points, 864-point k-mesh for the density of states): 53 s on 16 vCPUs (AMD EPYC).", "Together these used 63 vCPU-minutes."]}}